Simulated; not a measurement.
{"step": "Al(C2H5)3* → Al(C2H5)2* + C2H5*", "covered_by": "iPr-dad*, 2 in the cell, or 1.2 a nm²", "abbreviations": {"iPr-dad": "1,4-diisopropyl-1,4-diazabutadiene, C8H16N2"}, "face": "NiAl(110)", "about": "Part of a network of reactions for the thermal atomic layer deposition of NiAl on itself. The slab was cut from the crystal at rev-vdW-DF2's lattice (a = 2.881 Å), and is 6.2 Å thick, with its lowest 50% of atoms held and Al and Ni outermost. In rev-vdW-DF2 it had the lowest surface energy of 8 endings of 5 low-index faces that aren't polar, each in its smallest cell, at chemical potentials midway between those of the film's equilibria with its two neighbouring solids. In rev-vdW-DF2's tests of this slab with Cl, CO and an adatom, a finer k-mesh than the energies' moved an energy of adsorption by up to 0.02 eV (1.2%), a wider cell (where the site was the same) by 0.01 eV (1.1%), and more held layers by 0.04 eV (2.9%), where the percentages are of those energies' mean size.", "method": "Plane-wave PAW DFT in our DFT code. rev-vdW-DF2 made the structures and vibrations, from starts that learned potentials proposed, and r²SCAN+rVV10, optB88-vdW and RPBE are single points on those structures. optB88-vdW is close kin to rev-vdW-DF2, so their agreement shows little. RPBE has no dispersion, so it binds large fragments too weakly, to the slab and to each other. A star marks what is adsorbed. Energies are electronic, with no zero-point energy unless they say so. PET-MAD ran with D3 dispersion. The slab is Al56Ni56, with its lowest 56 atoms held, in a cell of 1.64 nm² by 25 Å, with a dipole correction. Its k-mesh is 2×2 shifted for structures and 3×3 for energies, which are extrapolated from a Gaussian smearing of 0.2 eV. Each energy had a search for lower electronic states. rev-vdW-DF2's also tested for a magnet, and the other methods have spin only where it found one. In a bond or a structure the slab's atoms are marked (s) and the layer's (l), and z is from the slab's highest atom under the layer alone. Atoms count as bonded within 1.22 times the sum of their covalent radii plus 0.1 Å, and hollows of different stacking aren't told apart. Wavenumbers are with the slab held still, so by the reduced mass the stretch of a bond to one of its atoms is too low, by up to about half where that atom is much the lighter. The layer is held still too, so the stretch of a heavy atom's bond to one of its light atoms can be several times too low. The layer's copies are spectators, and whatever the equation names is added to them. Every structure has that same count, which stay whole on the slab but are arranged anew, and its energy is taken against the layer alone, as its own search arranged it, which needn't be the lowest way. What is added can squeeze the spectators into the rest of a small cell, which can cost more than on a wide face at this coverage. Only a metal atom that is added, bare or in a complex, may bond to spectators, and not if one of its ligands is their like. Any other bond to one counts as another species, and so as another step. Whether such a layer would form, or last at a process's temperature, isn't tested here. Each reactant and product is at its lowest found, in a cell of its own with the whole layer. But Al(C2H5)3* was sought by landing the free molecule, so a lower form may lie behind a barrier. A path may pass through such a form, and the values still count from the given one.", "the_layer_alone_in_rev-vdW-DF2": {"copies_by_their_bonds": {"C to 1 Ni; N to 1 Al; N to 1 Al and 1 Ni": 2}}, "search": "The learned potential PET-MAD began 18 scans and 40 guesses with the bonds half made, tried tops in 64 further arrangements of the spectators, and refined the lowest. DFT tried 4 of its lowest paths, and a lower one may exist. Moves between sites, of the spectators too, are taken to be faster than the step.", "known_errors": ["Against 15 barriers of small molecules on Ru, Rh, Ir and NiAl, derived from measurements (three are those of functionals that match molecular beams, one of them RPBE), the mean absolute error was 0.41 eV (46% of the mean size) in rev-vdW-DF2, 0.50 (55%) in r²SCAN+rVV10, 0.35 (39%) in optB88-vdW and 0.16 (18%) in RPBE. On average rev-vdW-DF2 put the 7 from the gas 0.56 eV (77%) too low, the 5 splittings on the surface 0.29 eV (31%) too low and the 3 recombinations 0.28 eV (22%) too high. In rev-vdW-DF2, 29 differences between them of over 0.2 eV (0.87 on average) were 58% off, and 86% had the right sign. So rev-vdW-DF2 missed our pass mark (0.2 eV and 25%, with differences under 50% off and 85% right in sign). RPBE met it. Trends between faces are barely tested. No measured case had a halogen, a precursor or a large ligand, or was on Mo or a silicide.", "In all 26 whole reactions that were checked against tabulated enthalpies (of metal halides, carbonyls and RuO₄), all four methods put the way from the gaseous precursor to the film too far uphill, by a mean 1.6 to 1.9 eV a molecule (47% to 57% of the mean size). Their spread doesn't show this error, and how it's shared among the steps is unknown.", "That check is of clean faces. Among spectators only two values were checked, water's binding among O on Ru and CO's barrier to burning among O on Rh (with 0.44 of a layer, against the measured 0.5), and the mean absolute error was 0.18 eV (20% of the mean size) in rev-vdW-DF2, 0.33 (37%) in r²SCAN+rVV10, 0.18 (21%) in optB88-vdW and 0.27 (30%) in RPBE. These are too few for a pass.", "A lower arrangement may exist. A fragment that is no step's reactant has seldom had such a start.", "Of 161 random states and tops on covered faces, a search twice as long from another seed found one lower by over 0.1 eV for 29 (18%), by 1.12 eV at most, and only a higher one for 25. It found one for 1 of the 2 that had none.", "In 14 random cases with no spin in the narrower cells, VASP's r²SCAN+rVV10 gave the saddles' heights over their two ends within 0.008 eV of this program's on average (1.0% of their mean size), and 0.04 eV at worst."], "outcome": "On the lowest proposed path DFT found no saddle, and its products relaxed straight back to the reactants. The path may rise further, so the barrier is a lower bound for it. The top is no stationary point: DFT relaxed it with its reacting coordinates held where PET-MAD's path was highest, and with springs on any other bond within the adsorbate that was about to part.", "top_above_the_reactants_eV": {"covered": {"rev-vdW-DF2": 0.13, "r²SCAN+rVV10": 0.2, "optB88-vdW": 0.11, "RPBE": 0.0, "range": "0.20 eV, 182% of their mean size (0.09 eV without RPBE)"}, "clean": {"r²SCAN+rVV10": 0.19, "optB88-vdW": 0.27, "RPBE": 0.26}}, "top_above_the_free_molecule_eV": {"covered": {"rev-vdW-DF2": -1.06, "r²SCAN+rVV10": -1.28, "optB88-vdW": -1.23, "RPBE": 1.14, "range": "2.42 eV, 206% of their mean size (0.22 eV without RPBE)", "signs": "differ, but only by RPBE's"}, "clean": {"r²SCAN+rVV10": -1.18, "RPBE": 0.42}}, "entrance": "PET-MAD pressed the molecule through the layer onto the slab and lifted it off in several ways, and DFT relaxed only the highest point of the lowest one or two, with the height of its centre held and springs that keep its bonds from stretching far, which can raise it. A point whose layer then moved by over 0.8 Å is passed over, so the easiest way in may be lower. It lay 6.1 Å from the slab, and at -0.11 eV against the free molecule in rev-vdW-DF2. So no clear barrier over the gas was seen, but the potential may hide one further in. The layer moved by up to 0.5 Å in that relaxation, so a point further in may lie higher.", "rates": {"about": "By transition-state theory, at kT/h over the highest in free energy of the top and the two sides, with no tunnelling, diffusion or count of equivalent paths. Where two fragments meet, a constant is per site, and is to be multiplied by both coverages. The adsorbate's atoms vibrate harmonically on a rigid slab, with imaginary modes and those under 50 cm⁻¹ raised to that, which understates the entropy of what is loosely bound. They leave out the layer's own vibrations and the entropy of its arrangements. The products apart have no energy here, so no rise to them is counted.", "°C": [200, 300, 400], "forward": {"rev-vdW-DF2_zero_point_change_to_the_top_eV": -0.03, "rev-vdW-DF2_prefactor_over_the_top_at_300_°C_per_s": "2.0e+13", "log10_rate_constant_per_s": {"rev-vdW-DF2": [12.2, 12.4, 12.6], "r²SCAN+rVV10": [11.5, 11.9, 12.1], "optB88-vdW": [12.5, 12.6, 12.8], "RPBE": [13.0, 13.1, 13.1], "range": [1.5, 1.2, 1.0], "range_without_RPBE": [1.0, 0.7, 0.7]}}, "from_the_gas": {"about": "Of an ideal gas that is trapped at every collision, and then either leaves or takes this step, on 15 sites a nm². It assumes a free way to where the path begins, which may be a ready hole in the layer, so the real chance may be orders of magnitude lower.", "collisions_per_site_and_s_at_10_Pa": [7600.0, 6900.0, 6300.0], "log10_chance_per_collision_if_the_way_in_is_free": {"rev-vdW-DF2": [0.0, 0.0, 0.0], "r²SCAN+rVV10": [0.0, 0.0, 0.0], "optB88-vdW": [0.0, 0.0, 0.0], "RPBE": [-19.2, -16.9, -15.2], "range": [19.2, 16.9, 15.2], "range_without_RPBE": [0.0, 0.0, 0.0]}}}, "in_rev-vdW-DF2": {"apart": {"Al(C2H5)3*": "Al to 1 Al and 1 Ni; C to 1 Al"}, "along_the_path": {"before": {"eV_against_the_top_on_the_structures_mesh": -0.13, "parting_Al1–C16_Å": 2.26, "bonded": "Al to 1 Al and 1 Ni; C to 1 Al"}, "top": {"eV_against_the_top_on_the_structures_mesh": 0.0, "parting_Al1–C16_Å": 2.85, "bonded": "Al to 1 Al and 1 Ni; C to 1 Al"}}, "at_the_top": {"bonds_to_the_slab_Å": {"Al1–Ni(s)": [2.37], "Al1–Al(s)": [3.08], "C16–Al(s)": [2.09]}, "own_bonds_Å": {"Al1–C2": 2.01, "C2–C5": 1.54, "Al1–C9": 2.0, "C9–C12": 1.53, "C16–C19": 1.53}, "bader_charge_e": -0.19, "bader_charges_e": {"Al1": 2.03, "C2": -0.64, "C5": 0.03, "C9": -0.64, "C12": 0.03, "C16": -0.59, "C19": 0.02}, "work_function_eV": {"the_layer_alone": 3.62, "with_it": 3.72}, "wavenumbers_cm-1": "20 40 41 62 74 85 91 121 132 144 165 175 208 212 232 245 262 330 382 508 521 558 586 621 874 884 897 922 929 932 974 984 990 1153 1154 1159 1198 1201 1214 1342 1350 1355 1356 1380 1387 1421 1432 1435 1439 1447 1452 2816 2848 2871 2888 2900 2901 2905 2916 2930 2943 2946 2955 2964 2965 2976", "to_the_nearest_spectators_Å": ["H10–H(l) 2.10", "H22–H(l) 2.22"], "structure_Å": "Al1 0.00 0.00 2.02; C2 -1.31 -1.05 3.12; H3 -1.64 -0.38 3.94; H4 -2.20 -1.22 2.48; C5 -0.85 -2.39 3.72; H6 -1.65 -2.88 4.31; H7 -0.56 -3.10 2.92; H8 0.02 -2.27 4.38; C9 1.04 1.35 3.08; H10 0.76 2.38 2.81; H11 2.08 1.25 2.71; C12 0.98 1.16 4.60; H13 1.65 1.86 5.14; H14 1.28 0.14 4.90; H15 -0.04 1.32 4.99; C16 2.33 -1.63 2.10; H17 1.47 -1.41 2.77; H18 2.20 -2.72 1.91; C19 3.62 -1.41 2.88; H20 3.83 -0.34 3.04; H21 3.60 -1.90 3.87; H22 4.47 -1.82 2.31; Al(s) 2.30 -0.87 0.16; Ni(s) -0.03 -0.07 -0.35; H(l) -1.04 3.25 2.15; H(l) 6.58 -1.20 2.65"}}, "notes": ["Some of the clean face's values are from a cell of another width.", "In RPBE the reactant lies above the free molecule at this structure, so barriers and rates from that state mean little there."], "run_times": ["a search for a fragment's layers with the learned potential PET-MAD (268 atoms): 5,467 s on 16 vCPUs (AMD EPYC).", "anneals by molecular dynamics, and relaxations with a learned potential, and not DFT (164 atoms): 91 s on one shared H100.", "relaxations with a learned potential, and not DFT (164 atoms): 1 s on one shared H100.", "rev-vdW-DF2 relaxation of a slab in our DFT code, 4 runs (164 atoms): 470 to 652 s each on 16 vCPUs (AMD EPYC).", "rev-vdW-DF2 single point on a slab in our DFT code, with a search for lower electronic states, 4 runs (164 to 186 atoms): 64 to 855 s each on 16 vCPUs (AMD EPYC, Intel Xeon).", "a search for a fragment's poses with the learned potential PET-MAD (134 atoms): 1,502 s on 16 vCPUs (AMD EPYC).", "a search for a step's saddles with the learned potential PET-MAD, 2 runs (134 to 186 atoms): 1,001 to 2,660 s each on 16 vCPUs (AMD EPYC, Intel Xeon).", "a search for a fragment's poses among spectators with the learned potential PET-MAD (186 atoms): 1,643 s on 16 vCPUs (AMD EPYC).", "rev-vdW-DF2 search for a saddle and its ends in our DFT code, with the learned potential PET-MAD choosing the steps (186 atoms): 3,335 s on 16 vCPUs (AMD EPYC).", "r²SCAN+rVV10 single point on a slab in our DFT code, with a search for lower electronic states, 2 runs (164 to 186 atoms): 257 to 924 s each on 16 vCPUs (AMD EPYC, Intel Xeon).", "optB88-vdW single point on a slab in our DFT code, with a search for lower electronic states, 2 runs (164 to 186 atoms): 158 to 161 s each on 16 vCPUs (Intel Xeon).", "RPBE single point on a slab in our DFT code, with a search for lower electronic states, 2 runs (164 to 186 atoms): 100 to 102 s each on 16 vCPUs (AMD EPYC, Intel Xeon).", "rev-vdW-DF2 force constants of an adsorbate by finite differences in our DFT code, 4 runs (186 atoms): 903 to 3,835 s each on 16 vCPUs (AMD EPYC, Intel Xeon)."]}